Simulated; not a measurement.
{"formula": "NaPu(HF2)2F2", "space_group": "P2_1/c", "property": "refractive index and optical absorption", "method": {"name": "r²SCAN by independent particles, moved to HSE06's gap, without excitons, local fields, phonons or spin–orbit coupling", "program": "dft", "known_error": "We have no test on magnets, and in our tests on 54 other crystals with direct gaps over 1.2 eV, it missed the refractive index measured below the gap by 3% on average."}, "notes": ["Spin–orbit coupling, which is left out, splits a partly filled f shell, and may change the gap and this spectrum markedly.", "The onsets share the error of HSE06's gap. We have no test on such magnets, and in our tests on four magnetic dioxides of actinides HSE06 missed the measured gap by 0.3 eV on average.", "The remaining notes are on the crystal's structure and ground state.", "A partly filled 5f shell has several states in r²SCAN, and a calculation can end in one that is up to 0.1 eV per atom above the lowest, with another gap and another ranking of the magnetic orders.", "r²SCAN puts the filled 5f levels of plutonium too high and the empty ones too low, so the real gap may be much wider than r²SCAN's, as it was by 1.5 to 2 eV in our tests of three dioxides.", "With spin–orbit coupling a gap in r²SCAN is usually too narrow, so it needn't be nearer the real one than the gap without.", "r²SCAN can choose the wrong magnetic order, or give one to a crystal that really has none."], "caution": "Some of these results are doubtful; see the notes after them.", "structure": {"cell": {"a": 3.978, "b": 6.844, "c": 9.886, "beta": 107.91}, "sites": [["Na", "2a", 0, 0, 0], ["Pu", "2d", 0.5, 0, 0.5], ["H", "4e", 0.4749, 0.0984, 0.816], ["F", "4e", 0.0248, 0.1742, 0.5533], ["F", "4e", 0.3792, 0.5154, 0.7503], ["F", "4e", 0.3779, 0.1652, 0.9002]], "relaxed_in": "r²SCAN", "starting_structure": "a calculated one from the Alexandria database"}, "values": {"refractive_index_at_long_wavelengths": 1.44, "electronic_permittivity": 2.06, "refractive_index_at_589_nm": 1.44, "refractive_index_at_589_nm_by_polarisation": {"at 50° from c": 1.43, "along b": 1.43, "at 32° from a": 1.48}, "birefringence_at_long_wavelengths": 0.049, "birefringence_at_589_nm": 0.049, "abbe_number": 84, "onset_of_direct_absorption_at_1_per_μm_eV": 5.87, "onset_above_band_gap_eV": 2.05, "onset_of_direct_absorption_at_10_per_μm_eV": 6.79, "direct_absorption_at_589_nm_per_μm": 0, "efficiency_of_an_ideal_solar_cell_0.5_μm_thick_by_direct_absorption_percent": 0.0}, "ground_state": {"method": "r²SCAN", "program": "dft", "energy_above_hull_meV_per_atom": 70, "magnetic_order": "antiferromagnetic"}, "notes_on_the_results": {"notes": ["Every transition is moved up by 2.71 eV, which makes the least direct gap 3.83 eV, as in HSE06. That is also its band gap.", "The transition across r²SCAN's least direct gap is forbidden or nearly so: its Kane energy 2|p|²/m is under 0.01 eV. No transition at that point up to 3.0 eV higher has a mean Kane energy of 1 eV.", "Direct absorption that is under 1 per μm, but can still matter in a thick piece, begins at the least direct gap of 3.83 eV.", "Some polarisation reaches 1 per μm at 5.86 eV, but from 5.96 to 6.28 eV none does, and only at 6.65 eV do they all. The first polarisation lies nearly perpendicular to the bc plane and the last at 3° from c, 85° apart. In between, the strongest absorption falls back to 0.07 per μm, at 6.00 eV.", "Up to 11 eV, the mean ε₂, smoothed by 0.1 eV, has peaks of 0.59 at 6.9 eV, 0.65 at 7.4 eV and 0.39 at 8.0 eV.", "The shift exceeds the gap that it corrects, so the strength of the absorption near the edge is uncertain. Where that absorption is strong, the index is uncertain too, even at long wavelengths. In a magnet one shift for all transitions is crude, and those within an ion's own shell, which colour many such crystals, are missing. With Pu, spin–orbit coupling could lower the edge by anything from almost nothing to about 1.2 eV, and no value from this spectrum is corrected for that. If p, d or f levels of Pu form a band edge, spin–orbit coupling mixes them, which can brighten a weak or forbidden transition, though not one that parity forbids, and can shrink the spread between polarisations. r²SCAN misplaces the f levels of Pu, so the transitions from or to them are unreliable.", "A weaker band lies below the main absorption, and the onset at 1 per μm may be either's.", "The remaining notes are on the crystal's structure and ground state.", "The ground state's moments on plutonium are the spins alone, without the orbital moments that spin–orbit coupling brings. The real moments on plutonium, and their order, may be quite different, or they may vanish.", "The ground state's band edges weren't searched for again with spin–orbit coupling, so its gap with that may be too wide."]}, "run_times": {"this_property": ["HSE06 single point with band energies (40 atoms, 18 k-points, bands at 6 k-points, spin-polarised): 12 min on 16 vCPUs (AMD EPYC).", "HSE06 single point with band energies (40 atoms, 18 k-points, bands at 6 k-points, spin-polarised): 9.3 min on 32 vCPUs (Intel Xeon).", "PBEsol+U single point, 2 runs (40 atoms, 9 k-points, spin-polarised): 18 to 51 s each on 4 vCPUs (Intel Xeon).", "PBEsol+U search for the lowest filling of the orbitals (40 atoms, 9 k-points, spin-polarised, light settings): 3.8 min on 4 vCPUs (Intel Xeon).", "r²SCAN single point with independent-particle optics, 2 runs (40 atoms, 72 k-points, spin-polarised): 95 s (1 k-point for the optics, 99 empty bands) and 37 min (161 empty bands, k·p interpolation between the k-points) on 16 vCPUs (Intel Xeon).", "Together these used 19 vCPU-hours."]}}